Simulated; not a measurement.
{"material": "amorphous Fe₇₇B₁₃Co₁₀", "nominal_atomic_percent": {"B": 13.0, "Co": 10.0, "Fe": 77.0}, "how_its_cells_were_made": "The learned potential PET-OMat-S 1.0 cooled 4 melts of about 100 atoms (starting temperature 2500 to 2800 K) at 70 to 78 K/ps, with its pressure corrected to DFT's, to 45% of their starting temperature, and then to 300 K in a few ps. VASP, in r²SCAN at one k-point, with collinear spin from a ferromagnetic start, then relaxed each glass's atoms and volume at 0 K. So fast a quench leaves more disorder than a real glass has, and the composition may really crystallise or unmix.", "cell": "Number 3 of 4. One cell's values scatter about the glass's.", "atoms_in_the_cell": {"B": 12, "Co": 10, "Fe": 75}, "structure": {"method": "A learned potential's quench, relaxed in r²SCAN by VASP.", "cubic_cell_side_angstrom": 10.244, "positions_angstrom": {"B": [[6.85, 8.63, 0.76], [9.56, 8.53, 5.85], [2.92, 6.94, 3.12], [1.51, 7.43, 8.03], [4.33, 2.63, 8.32], [6.77, 6.75, 5.96], [9.94, 1.74, 4.5], [5.41, 5.87, 5.13], [5.58, 6.04, 9.5], [0.25, 5.09, 6.88], [3.4, 0.48, 4.28], [7.89, 2.11, 2.03]], "Co": [[7.34, 8.36, 7.17], [0.01, 9.29, 1.8], [3.57, 6.72, 9.53], [1.68, 0.38, 0.89], [4.59, 4.58, 8.59], [9.0, 5.65, 0.05], [2.92, 0.16, 7.73], [1.04, 9.1, 6.83], [7.05, 4.09, 1.63], [7.4, 6.32, 8.39]], "Fe": [[3.81, 8.77, 3.41], [7.34, 6.12, 3.95], [2.78, 5.9, 1.41], [9.58, 0.52, 10.19], [8.18, 7.88, 2.32], [8.85, 8.15, 10.14], [7.82, 0.96, 4.0], [3.63, 2.45, 4.15], [8.03, 3.37, 3.66], [0.45, 4.23, 8.87], [8.73, 1.93, 8.33], [5.35, 7.99, 5.17], [4.9, 4.97, 1.07], [4.27, 1.52, 6.45], [9.28, 9.4, 8.04], [8.73, 6.56, 6.19], [7.24, 1.87, 0.1], [5.86, 1.92, 2.52], [6.95, 4.63, 5.91], [6.05, 2.45, 5.09], [5.16, 6.41, 7.27], [3.03, 2.92, 1.8], [6.91, 6.47, 0.82], [9.89, 6.73, 8.19], [5.02, 2.72, 0.17], [1.24, 6.38, 9.89], [3.32, 6.58, 5.22], [9.06, 3.31, 0.51], [3.11, 9.32, 5.63], [4.35, 4.18, 6.11], [5.17, 9.36, 7.15], [9.1, 5.23, 2.51], [9.6, 4.73, 4.99], [1.7, 1.23, 5.66], [1.0, 6.86, 5.98], [2.74, 4.17, 9.9], [3.79, 0.52, 2.08], [7.67, 8.75, 4.81], [4.73, 7.83, 1.13], [5.38, 0.19, 4.65], [3.1, 1.52, 9.67], [2.41, 2.93, 7.65], [6.92, 4.28, 9.51], [7.01, 0.58, 6.63], [2.34, 8.4, 1.44], [5.59, 0.05, 0.66], [1.19, 5.78, 3.6], [7.34, 9.92, 9.24], [3.3, 4.78, 3.5], [1.62, 0.67, 3.28], [8.66, 4.4, 7.64], [3.69, 9.31, 9.71], [5.04, 6.57, 3.11], [5.87, 8.08, 9.17], [3.32, 7.91, 7.48], [0.86, 4.46, 1.38], [5.35, 0.89, 8.68], [8.28, 2.6, 5.92], [2.38, 5.52, 7.66], [6.14, 9.13, 2.81], [9.89, 1.68, 2.29], [9.52, 0.53, 6.15], [1.92, 4.36, 5.57], [1.01, 3.21, 3.66], [0.81, 1.01, 8.24], [7.96, 10.24, 1.63], [9.61, 7.23, 4.08], [1.48, 8.27, 3.91], [5.59, 4.24, 3.65], [6.31, 2.88, 7.62], [0.97, 2.4, 0.05], [1.17, 8.91, 9.43], [0.22, 2.91, 6.6], [9.78, 9.8, 4.0], [0.26, 7.01, 1.67]]}}, "density": {"method": "The volume that VASP's r²SCAN gave after the learned potential's quench.", "known_error": "Against 31 measured amorphous metals it was 3% high on average, and its root-mean-square error in a change was 9%.", "g_per_cm3": 7.58}}